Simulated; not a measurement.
{"formula": "RhIrTaO6", "space_group": "P4_2nm", "property": "Mössbauer parameters", "of": {"nucleus": "193Ir"}, "method": {"name": "r²SCAN", "program": "dft", "known_error": "These runs use the DFT code's usual PAW data, as the ground state did."}, "notes": ["The hyperfine field rests on the calculated magnetic order, leaves out its orbital and dipolar parts, which can be as large, and isn't given as a value. It has hardly been tested at this nucleus, and may be several times off.", "Spin–orbit coupling is left out, which can move the gradients at and beside Ir and Ta. In our tests it moved some heavy elements' by next to nothing, and Bi's in Bi₂Se₃ by over half.", "The gradients are those of the magnetic state, whose order, uneven filling of the orbitals or slight distortion can give a site a gradient or an asymmetry that the structure's symmetry forbids.", "The gradient at Ir depends on how its open d shell is filled, which spin–orbit coupling, left out here, can change. In our tests on four salts of Fe with nearly degenerate d orbitals, the splittings were mostly 1.6 to 3 times too large.", "Where the asymmetry is near 1, the signs and Vzz's axis say little.", "The remaining notes are on the crystal's structure and ground state.", "Without a U, r²SCAN can turn an insulating oxide or halide with moments into a metal.", "The magnetic orders were compared without spin–orbit coupling, which is strong on Ir, and can change which is lowest.", "r²SCAN can give a metal moments that are too large, or that the real one lacks, and can choose the wrong order."], "values": {"sites": {"Ir": {"isomer_shift_mm_per_s": -1.21, "quadrupole_splitting_mm_per_s": 2.89, "Vzz_1e21_V_per_m2": 16.3, "asymmetry": 0.99, "contact_hyperfine_field_T": null}}}, "structure": {"cell": {"a": 4.646, "c": 9.204}, "sites": [["Rh", "2a", 0, 0, 0], ["Ir", "2a", 0, 0, 0.3383], ["Ta", "2a", 0, 0, 0.6692], ["O", "4c", 0.1951, 0.1951, 0.1707], ["O", "4c", 0.1965, 0.1965, 0.5077], ["O", "4c", 0.2016, 0.2016, 0.8302]], "relaxed_in": "r²SCAN", "starting_structure": "a calculated one from the Alexandria database"}, "ground_state": {"method": "r²SCAN", "program": "dft", "energy_above_hull_meV_per_atom": 45, "magnetic_order": "ferromagnetic"}, "notes_on_the_results": {"notes": ["The parameters are for atoms at rest. Velocities are for the γ ray of 73 keV. The splitting has the sign of eQVzz, for the ground level's tabulated quadrupole moment Q of +751 mb (Stone, IAEA, INDC(NDS)-0833, 2021).", "At Ir the asymmetry is so near 1 that the quadrupole splitting and Vzz have no sign.", "At Ir the calculation gives a contact hyperfine field of −24.9 T, counted as positive along the crystal's net spin moment.", "By Löwdin's projections in the DFT code, Ir's d orbitals hold 7.03 electrons, and dxy + dx²−y² − (dxz + dyz)/2 − dz² is −0.16, with z along the axis of Vzz. These counts move charge from anions to cations, so they compare only between sites with like neighbours, and to about 0.03 electron. A positive imbalance makes Vzz more positive, but uneven p orbitals, which aren't counted, often outweigh it.", "The isomer shift is against Ir metal, from the density at the nucleus by a straight line that is fitted to the measured shifts of 7 sites. So few sites make the known error itself unsure, and five of them are complex ions, which we calculated in salts of our own choice."]}, "run_times": {"this_property": ["r²SCAN single point with electric field gradients (18 atoms, 968 k-points, spin-polarised): 2.6 min on 4 vCPUs (Intel Xeon).", "r²SCAN single point with electric field gradients on a coarser k-mesh as a check (18 atoms, 432 k-points, spin-polarised): 3.7 min on 4 vCPUs (Intel Xeon).", "r²SCAN single point (18 atoms, 512 k-points, spin-polarised): 39 s on 16 vCPUs (AMD EPYC).", "Together these used 36 vCPU-minutes."]}}